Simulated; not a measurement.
{"series": "As between the atoms in different crystals, at a charge of +5, as a scatterer of heat", "what_changes": "the host, in order of its own conductivity", "about": "These values are gathered from the members' own records, and the series may have further members that aren't given here. A pair of members is compared in the methods that have both. The methods disagree on it if two put it in opposite orders, each by more than any stated margin, and it's otherwise too close to tell if one is within that margin. Signs are counted likewise. A percentage is null where the mean size is within the margin. Agreement between methods doesn't show that they're right.", "quantities": [{"quantity": "the thermal resistivity that 1e20 defects per cm³ add at 300 K, in m K/kW", "methods_and_checks": ["Each value is from VASP's force constants in that method, our T-matrix for one defect, and phono3py's Boltzmann equation, with our own sum over the three lowest branches. HSE06 and PBEsol take part of their force constants from r²SCAN, so the three aren't independent. Scattering by free carriers is left out, and for dopants that give them the measured added resistivity is typically four times r²SCAN's. For other impurities r²SCAN's is typically off by a factor of 1.6, either way. Both missed our pass mark of 1.5. Defects nearly always lower the conductivity, so the tally of signs says little here."], "members": [{"member": "β-Ga2O3", "r²SCAN": 30.9, "HSE06": 35.2, "PBEsol": 35.6}, {"member": "4H-SiC", "r²SCAN": 4.02, "HSE06": 3.9, "PBEsol": 4.3}, {"member": "3C-SiC", "r²SCAN": 3.84, "HSE06": 3.79, "PBEsol": 4.25}], "agreement": {"all methods": {"on_each_member's_sign": {"agree": 3, "disagree": 0}, "on_each_pair's_order": {"agree": 3, "disagree": 0}}, "HSE06 against r²SCAN": {"on_each_member's_sign": {"agree": 3, "disagree": 0}, "on_each_pair's_order": {"agree": 3, "disagree": 0}, "mean_difference": 1.38, "mean_absolute_difference_as_percent_of_the_mean_size": 11.5, "mean_absolute_difference_in_changes_between_members_as_percent_of_their_mean_size": 16.3}, "PBEsol against r²SCAN": {"on_each_member's_sign": {"agree": 3, "disagree": 0}, "on_each_pair's_order": {"agree": 3, "disagree": 0}, "mean_difference": 1.8, "mean_absolute_difference_as_percent_of_the_mean_size": 13.9, "mean_absolute_difference_in_changes_between_members_as_percent_of_their_mean_size": 16.3}}}, {"quantity": "the fall in the conductivity, as a mean over directions, at 300 K with 1e20 defects per cm³, in per cent", "methods_and_checks": ["Each value is from VASP's force constants in that method, our T-matrix for one defect, and phono3py's Boltzmann equation, with our own sum over the three lowest branches. HSE06 and PBEsol take part of their force constants from r²SCAN, so the three aren't independent. Scattering by free carriers is left out, and for dopants that give them the measured added resistivity is typically four times r²SCAN's. For other impurities r²SCAN's is typically off by a factor of 1.6, either way. Both missed our pass mark of 1.5. Defects nearly always lower the conductivity, so the tally of signs says little here."], "members": [{"member": "β-Ga2O3", "r²SCAN": 37.0, "HSE06": 36.7, "PBEsol": 38.0}, {"member": "4H-SiC", "r²SCAN": 62.4, "HSE06": 63.9, "PBEsol": 64.1}, {"member": "3C-SiC", "r²SCAN": 64.7, "HSE06": 66.2, "PBEsol": 66.3}], "agreement": {"margin": 1.0, "all methods": {"on_each_member's_sign": {"agree": 3, "disagree": 0}, "on_each_pair's_order": {"agree": 3, "disagree": 0}}, "HSE06 against r²SCAN": {"on_each_member's_sign": {"agree": 3, "disagree": 0}, "on_each_pair's_order": {"agree": 3, "disagree": 0}, "mean_difference": 0.9, "mean_absolute_difference_as_percent_of_the_mean_size": 2.0, "mean_absolute_difference_in_changes_between_members_as_percent_of_their_mean_size": 6.5}, "PBEsol against r²SCAN": {"on_each_member's_sign": {"agree": 3, "disagree": 0}, "on_each_pair's_order": {"agree": 3, "disagree": 0}, "mean_difference": 1.43, "mean_absolute_difference_as_percent_of_the_mean_size": 2.6, "mean_absolute_difference_in_changes_between_members_as_percent_of_their_mean_size": 2.5}}}]}